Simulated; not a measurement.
{"formula": "GeSi", "space_group": "F-43m", "property": "point defect", "of": {"defect": "Mg on Ge's site"}, "method": {"name": "r²SCAN supercell at one k-point, searched from several starting structures in PBEsol, corrected for its size, and set against HSE06's band edges, with the energies of the states that are stable or nearly so from a larger supercell of 128 atoms", "program": "VASP 6.6.1, with our DFT code for the band edges and the permittivity, and pydefect 0.10.1 for the correction", "known_error": "This sort of defect wasn't checked systematically, but donors' levels deeper than 0.1 eV were 0.4 eV from measured ones on average, and anion vacancies' 0.6 eV; formation energies were 0.5 eV off for Schottky and Frenkel pairs, nearly all in halides, and a like calculation of neutral oxygen vacancies was 0.8 eV off; those tests had no larger supercell."}, "caution": "Some of these results are doubtful; see the notes after them.", "structure": {"cell": {"a": 5.545}, "sites": [["Ge", "4a", 0, 0, 0], ["Si", "4c", 0.25, 0.25, 0.25]], "relaxed_in": "r²SCAN", "starting_structure": "a calculated one from the Materials Project"}, "values": {"host_band_gap_eV": 1.1, "stable_charges": [0, -1, -2], "transition_levels": [{"charges": "0/-1", "above_valence_band_eV": 0.39, "below_conduction_band_eV": 0.71}, {"charges": "-1/-2", "above_valence_band_eV": 0.81, "below_conduction_band_eV": 0.28}], "formation_energy_with_fermi_level_at_valence_band_top_eV": {"+1": 3.27, "0": 3.06, "-1": 3.44, "-2": 4.26}, "formation_energy_with_fermi_level_in_mid_gap_eV": 2.9, "growth_for_these_energies": {"favours_the_defect": "most", "chemical_potentials_from_elements_at_0_K_eV": {"Mg": -0.53, "Ge": 0.0}, "in_equilibrium_with": ["the phases into which the crystal would decompose, in its place", "elemental Ge", "solid Mg₂Ge from the Materials Project"]}, "unpaired_electrons": {"0": 2, "-1": 1, "-2": 0}, "capture_of_a_carrier": {"charge_before": 0, "captures": "electron", "zero_phonon_line_eV": 0.71, "relaxation_energy_eV": 0.09, "mean_phonon_energy_meV": 37, "huang_rhys_factor": 2.5, "classical_barrier_to_nonradiative_capture_eV": 0.99, "emission_peak_if_radiative_eV": 0.61, "emission_width_at_300_K_eV": 0.18}}, "ground_state": {"method": "r²SCAN", "program": "our DFT code", "energy_above_hull_meV_per_atom": 13, "magnetic_order": "none"}, "notes_on_the_results": {"notes": ["Charges from +2 to −2 were calculated, in a supercell of 54 atoms whose images lie 11.8 Å apart. There, at one mean-value k-point, away from Γ, VASP relaxed 14 defect structures with PBEsol, and then, with r²SCAN, the best at each charge that the defect held. A relaxation stops, often at its first step in the second functional, once it is predicted to gain under 4 meV more in the first or 8 meV in the second, and that gain is counted. One that runs out of steps may have up to 50 meV left. The size correction (after Kumagai and Oba) uses a static permittivity of 13.0.", "Aligned by the mean electrostatic potential, HSE06's valence-band top lies 0.20 eV below r²SCAN's, and its conduction-band bottom 0.13 eV above r²SCAN's, whose gap is 0.78 eV with the supercell's settings. Unless it is said below, a deep level stays put while those edges move, so its depth changes by that edge's shift.", "With r²SCAN, VASP also relaxed the states that are stable or nearly so in a larger supercell, of 128 atoms whose images lie 15.7 Å apart, and corrected them likewise. That changed their energies by +0.09 eV at +1, +0.03 eV at 0, +0.04 eV at −1 and −0.09 eV at −2. The results include those changes, while the structures, the relaxation that follows a capture and any other state's energy are the first cell's. Counting from the valence-band top, the first cell alone gave (0/−1) at 0.38 eV; (−1/−2) at 0.95 eV. A still larger cell might move (−1/−2) by up to as much again, either way.", "No positive state was found to be stable in the gap (though the crossing (+1/0) lies only 0.22 eV inside the valence band).", "At a charge of −2, it has 4 Si at 2.45 Å, where Ge had 4 Si at 2.40 Å. At a charge of −1, with one unpaired electron and 38% of the atoms' spin on two Si, it has 4 Si at 2.46 to 2.50 Å, where Ge had 4 Si at 2.40 Å. At a charge of 0, with two unpaired electrons and 47% of the atoms' spin on three Si and one Mg, it has 4 Si at 2.50 to 2.55 Å, where Ge had 4 Si at 2.40 Å.", "These energies put the crystal 13 meV per atom above its competing phases of other formulas, which is within the functional's error, so it is taken as level with them, which narrows the chemical potentials' range or fixes them.", "At a charge of 0 the defect can capture an electron from the conduction-band bottom, which frees 0.71 eV. The atoms then move, by 1.1 amu^½ Å in mass-weighted distance, and give 0.09 eV to phonons, so the emission peaks at 0.61 eV. By the forces that set off that motion, the phonons' mean energy is 37 meV, and so the Huang–Rhys factor is 2.5. That makes the band 0.14 eV wide at half its height in the cold, and 0.18 eV at 300 K. The two states' parabolas cross 0.99 eV up, which is the classical barrier to capture without light. Any error in HSE06's gap passes into these energies. Stiff modes rule the phonons' mean energy, so the Huang–Rhys factor is a lower bound. In our tests in GaN, this method's emission peaks were 0.15 to 0.9 eV too low.", "That near the conduction-band bottom, and at so high a charge, (−1/−2) may not lie in the gap at all, given the error of the correction for the cell's size.", "These numbers aren't settled, and are only for information. With the Fermi level at the valence-band top, the formation energy came out at 3.85 eV at a charge of +2.", "At a charge of +1, where it isn't stable, the last carriers may be the band's own, which only so small a cell holds near the defect. Each charge's spin was chosen at a k-point that splits degenerate levels, and in PBEsol unless another came close there, so a higher one may be the true one. Only the nearest neighbours are listed, so longer bonds may be left out.", "Another form of this crystal is 5 meV per atom lower, so this one may be unstable to a distortion that this supercell can't hold.", "The functionals r²SCAN, HSE06 and DD-RSH-CAM agree that this defect can turn negative (an acceptor level), and that it is stable at a charge of 0, −1 and −2. A level counts here however deep it is, and needn't dope the crystal. Further charges may be stable in HSE06 and DD-RSH-CAM. Of the levels that can be compared, (0/−1) differs most: r²SCAN, HSE06 and DD-RSH-CAM put it 35%, 41% and 45% of the way up their gaps, and differ by 10% of the gap. These results aren't independent: each hybrid starts from r²SCAN's structures and spins and tries no other charge, and r²SCAN takes HSE06's band edges.", "Across a series of dopants on Ge's site in this crystal, r²SCAN, HSE06 and DD-RSH-CAM mostly agree on the trend of the levels that all three give as values. Among 18 dopants, 131 pairs of those levels have the same charges and lie at least 5% of the gap apart in some functional, and all three put 125 of these pairs in the same order. That leaves out any level that one of them doesn't settle, on which they may agree less. On whether a dopant can turn positive, negative, both or neither anywhere in the gap, they agree for 22 of the 24 whose stable charges all three give.", "The remaining notes are on the crystal's structure and ground state.", "At its size, the gap in r²SCAN is typically 20 to 40% too narrow, by our tests, and can be under half the real one."]}, "run_times": {"this_property": ["Our DFT code, r²SCAN single point (2 atoms, 6×6×6 k-mesh): 2 s on 4 vCPUs (AMD EPYC 9R05).", "Our DFT code, HSE06 single point with band energies (2 atoms, 7×7×7 k-mesh, bands at 3 k-points): 6 s on 16 vCPUs (AMD EPYC).", "Our DFT code, r²SCAN single point with band energies (2 atoms, 432 k-points, bands at 4 k-points): 3 s on 4 vCPUs (Intel Xeon 6975P-C).", "Our DFT code, r²SCAN DFPT Γ-point phonons, permittivity and Born charges with their ground state (2 atoms, 7×7×7 k-mesh, 10×10×10 k-mesh for the density and further k-points of its own for the field's response): 12 s on 4 vCPUs (Intel Xeon 6975P-C).", "pydefect, finite-size charge corrections, 19 runs: 1 to 3 s each on 4 vCPUs (AMD EPYC), summing to 42 s.", "Its runs, timed or not, include those on the perfect crystal, and any on an element, but not those behind its hull of competing phases."]}}